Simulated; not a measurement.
{"formula": "C22H12N6NiS4", "space_group": "P-1", "property": "relaxed structure and formation energy", "method": {"name": "r²SCAN+rVV10", "program": "dft", "known_error": "On molecular and organic crystals with hydrogen in our tests, none with a Hubbard U, it put 14 formation energies 0.1 eV per atom below their measured enthalpies, and made volumes 5% too small, on average. Its competing phases and elements may have used any of our builds. Put on one zero, their energies agreed within 0.13 meV per atom in nine of ten, but about one magnetic run in fifty ended in another state."}, "notes": ["The hull is built from a list of measured and predicted phases of these elements, in the same method. Most of those were relaxed by a learned potential and then loosely by DFT, which in a few left the potential's cell as it was.", "In our tests the cohesive energies of 22 transition metals missed by 0.4 eV per atom on average, and a compound carries its elements' errors in proportion.", "The formation energy leaves out zero-point energy, which matters with so much hydrogen, and in our tests those of compounds rich in N–H bonds lay 0.06 to 0.19 eV per atom below their measured enthalpies.", "The cohesive energy is relative to free atoms, and not to free molecules.", "An organic compound can lie far above the hull and still keep, since its bonds change only over high barriers.", "The groups are judged by their atoms' distances, and leave out bonds to metals.", "A label such as C1 counts that element's sites, in the structure's order.", "The formation energy is relative to ferromagnetic fcc Ni, graphite, N₂ molecules, H₂ molecules and orthorhombic S₈.", "Our list of phases has no other structure of this formula, so none was compared.", "Its gap is called direct or indirect in the zone of the magnetic cell, which is twice as large as the crystal's primitive cell and folds its bands.", "r²SCAN+rVV10 can choose the wrong magnetic order, or give one to a crystal that really has none."], "caution": "Some of these results are doubtful; see the notes after them.", "values": {"formation_energy_eV_per_atom": 0.102, "energy_above_hull_meV_per_atom": 278, "cohesive_energy_eV_per_atom": 5.31, "band_gap_eV": 0.12, "gap_is_direct": false, "least_direct_gap_eV": 0.14, "density_g_per_cm3": 1.72, "volume_Å3_per_atom": 11.77, "magnetic_order": "antiferromagnetic", "kind_of_order_is_decided_in_this_method": true, "net_moment_μB_per_formula_unit": 0.0, "covalent_groups_of_non_metals_per_formula_unit": {"C12H4N4": 1, "C5H4NS2": 2}, "dimensions_of_bonding": 0, "is_polar": false, "nearest_neighbours_Å": {"N–H": 1.03, "C–H": 1.08, "C–N": 1.16, "C–C": 1.37, "C–S": 1.71, "Ni–S": 2.14}, "neighbours": {"Ni": "4 S (2 at 2.14 and 2 at 2.15 Å) [NiS₄ square]", "C1 and C3": "1 N at 1.16 Å and 1 C at 1.40 Å (N–C–C 178°)", "C2 and C7": "3 C at 1.40 to 1.42 Å", "C4": "1 H at 1.08 Å, 1 N at 1.35 Å and 1 C at 1.38 Å (N–C–C 120°)", "C5": "2 C at 1.39 and 1.41 Å (119° apart) and 1 S at 1.73 Å", "C6, C8, C9 and C11": "1 H at 1.08 to 1.09 Å and 2 C at 1.37 to 1.42 Å (C–C–C 119 to 121°)", "C10": "1 N at 1.36 Å, 1 C at 1.41 Å (N–C–C 118°) and 1 S at 1.71 Å", "N1 and N2": "1 C at 1.16 Å", "N3": "1 H at 1.03 Å and 2 C at 1.35 and 1.36 Å (C–N–C 123°)", "H1, H2, H4, H5 and H6": "1 C at 1.08 to 1.09 Å", "H3": "1 N at 1.03 Å, facing 1 N at 1.82 Å (N–H···N 167°)", "S1 and S2": "1 C at 1.71 to 1.73 Å and 1 Ni at 2.14 to 2.15 Å (C–S–Ni 104 to 105°)"}, "lowest_mixture_of_other_formulas": [{"formula": "C", "share_of_atoms": 0.444}, {"formula": "C3H6N6", "space_group": "P2_1/c", "share_of_atoms": 0.222, "formation_energy_eV_per_atom": -0.23}, {"formula": "(NH4)2S", "space_group": "Fm-3m", "share_of_atoms": 0.183, "formation_energy_eV_per_atom": -0.377, "structure_is_from": "OQMD"}, {"formula": "(NH4)2S5", "space_group": "P2_1/c", "share_of_atoms": 0.083, "formation_energy_eV_per_atom": -0.3, "structure_is_from": "the Materials Project"}, {"formula": "NiS2", "space_group": "Pa-3", "share_of_atoms": 0.067, "formation_energy_eV_per_atom": -0.46, "structure_is_from": "the Materials Project"}], "energy_above_that_mixture_meV_per_atom": 278}, "measured": ["Measured at an unlisted temperature: a = 7.373 Å, b = 8.485 Å, c = 9.866 Å, α = 70.56°, β = 80.96° and γ = 69.64° (Inorganic Chemistry, 2007; COD 4307031). The relaxed volume is 2.9% smaller. In the measured cell, the relaxed fractional coordinates put every atom but H within 0.22 Å of its measured place, and every H within 0.31 Å. A measured place of H is often rough, above all where it was found with X-rays, which hardly see H and put it too near the atom that it is bonded to. One C atom's nearest N in the measured crystal lies at 1.13 Å, and in the relaxed one those two lie 1.16 Å apart. Either the calculation or the measurement may be at fault, since published coordinates are often much less sure than the cell.", "Measured: volume 12.11 Å³/atom (293 K, diffraction)."], "structure": {"cell": {"a": 7.261, "b": 8.066, "c": 10.028, "alpha": 71.97, "beta": 81.95, "gamma": 71.64}, "sites": [["Ni", "1a", 0, 0, 0], ["C", "2i", 0.0076, 0.7162, 0.4366], ["C", "2i", 0.1789, 0.2282, 0.6147], ["C", "2i", 0.1947, 0.2945, 0.7249], ["C", "2i", 0.3007, 0.4025, 0.1492], ["C", "2i", 0.3032, 0.7612, 0.8383], ["C", "2i", 0.3146, 0.0368, 0.4542], ["C", "2i", 0.3403, 0.1136, 0.5574], ["C", "2i", 0.4001, 0.4181, 0.2501], ["C", "2i", 0.4003, 0.6635, 0.7437], ["C", "2i", 0.4097, 0.7762, 0.9389], ["C", "2i", 0.4696, 0.9269, 0.3983], ["N", "2i", 0.1623, 0.6659, 0.4794], ["N", "2i", 0.2039, 0.3484, 0.8179], ["N", "2i", 0.3965, 0.3078, 0.0587], ["H", "2i", 0.1462, 0.4637, 0.1359], ["H", "2i", 0.1698, 0.0642, 0.4202], ["H", "2i", 0.32, 0.3059, -0.0202], ["H", "2i", 0.3232, 0.4945, 0.3226], ["H", "2i", 0.3202, 0.6518, 0.6653], ["H", "2i", 0.4463, 0.867, 0.3213], ["S", "2i", 0.0554, 0.864, 0.8396], ["S", "2i", 0.2976, 0.8927, 0.0584]], "relaxed_in": "r²SCAN+rVV10", "before_relaxation": {"source": "a measured one from the Crystallography Open Database", "space_group": "P-1", "cell": {"a": 7.373, "b": 8.485, "c": 9.866, "alpha": 70.56, "beta": 80.96, "gamma": 69.64}, "sites": [["Ni", "1a", 0, 0, 0], ["C", "2i", 0.0126, 0.734, 0.441], ["C", "2i", 0.1749, 0.2154, 0.61], ["C", "2i", 0.1866, 0.2919, 0.715], ["C", "2i", 0.2953, 0.395, 0.1471], ["C", "2i", 0.3078, 0.7595, 0.8436], ["C", "2i", 0.3196, 0.0373, 0.4474], ["C", "2i", 0.3366, 0.1084, 0.5559], ["C", "2i", 0.3946, 0.4208, 0.2376], ["C", "2i", 0.4068, 0.6575, 0.7571], ["C", "2i", 0.4133, 0.7828, 0.939], ["C", "2i", 0.4772, 0.9342, 0.3937], ["N", "2i", 0.1633, 0.6862, 0.4808], ["N", "2i", 0.1913, 0.3561, 0.7977], ["N", "2i", 0.3929, 0.2939, 0.0616], ["H", "2i", 0.1616, 0.4462, 0.1437], ["H", "2i", 0.1985, 0.0627, 0.4139], ["H", "2i", 0.3283, 0.2777, 0.0048], ["H", "2i", 0.3293, 0.4911, 0.2963], ["H", "2i", 0.3396, 0.6404, 0.6937], ["H", "2i", 0.4641, 0.8901, 0.3225], ["S", "2i", 0.0608, 0.8583, 0.8434], ["S", "2i", 0.2992, 0.9018, 0.0547]]}}, "notes_on_the_results": {"notes": ["DFT reaches this structure both by itself and after a learned potential has taken the relaxation's first steps. No distortion of lower symmetry was looked for, except any that an order of spins or orbitals brings, so the crystal may be unstable against one.", "The strongest bonds, judged by their lengths, form separate NiC₁₀N₂H₈S₄ and C₁₂H₄N₄ groups, and the shortest contact between those is N–H at 1.82 Å. Between atoms other than H it is N–N at 2.84 Å.", "Calculated moments can open a gap as narrow as this crystal's in one that is really a metal, as r²SCAN's do in TaSe₂, though a real gap may also be wider."]}, "run_times": {"relaxation_and_ground_state": ["The learned potential PET-OMat, first guess at the structure, which DFT may not use (45 atoms): 29 s on 4 vCPUs (AMD EPYC).", "r²SCAN+rVV10 single point, 16 runs: from 11 s (45 atoms, 60 k-points, light settings) to 40 s (90 atoms, 30 k-points, spin-polarised, light settings) on 16 vCPUs, summing to 6.9 min.", "r²SCAN+rVV10 relaxation, 6 runs (spin-polarised): from 42 s (45 atoms, 36 k-points, 10 steps) to 5.7 min (45 atoms, 90 k-points, 14 steps) on 16 vCPUs, summing to 16 min.", "r²SCAN+rVV10 single point with band energies, 2 runs (90 atoms, 96 k-points, spin-polarised): 2.8 min (bands at 109 k-points) and 3.2 min (bands at 44 k-points) on 16 vCPUs.", "Together these used 7.9 vCPU-hours."]}}